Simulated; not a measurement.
{"material": "amorphous SiO₂/largely crystalline HfO₂ with an oxide layer of 75% V and 25% Zr", "family": "dipole layers between amorphous silica and largely crystalline hafnia", "design": {"dopant": "Zr", "codopant": "V", "share": 75}, "added_cations_1e14_per_cm2": {"V": 5.44, "Zr": 1.81}, "method": "Learned potentials made this structure. NEP89 quenched the two films, and PET-MAD relaxed them, and then, with every mass set to 25 u, melted the middle of the stack at 5000 K, held it at 3200 K for 4.5 ps, cooled it to 1400 K in 9 ps and then to 100 K, and relaxed it. r²SCAN at 500 eV (PAW, Γ point, dipole correction) then relaxed it for up to 12 steps, towards 0.12 eV/Å. Atoms tagged 0 stayed where the potentials put them, and those tagged 2 moved as one body. The undoped stacks' and crystalline oxides' values were calculated beforehand in the DFT code, with the same PAW files. A threshold shift is the vacuum step of a blank, which is the same stack with a layer of HfO₂, less this stack's.", "check_against_measurements": "This method missed its check: for six elements, differences between mean shifts were 0.32 V off, where 0.25 was allowed and predicting no change gives 0.44. That supports a large change's direction, and not its size. The other quantities are unchecked. No measured shift was compared for V. No measured shift was compared for Zr.", "limits": "There is no silicon channel, gate metal or fixed charge, and the layer was put at the interface by hand. The potentials have no explicit long-range electrostatics. PET-MAD's energies favour large dipoles more than r²SCAN's do, so it probably exaggerates differences between layers. The slab's free faces can set its gap. The melt's height is fixed by an assumed volume for each oxide, which the added thickness mostly repeats.", "note": "This is one small glass. Its step scatters from glass to glass by 0.6 to 1.2 V, depending on the layer, so only the mean of many is a prediction. A state's shares are as the DFT code divides it among the atoms, and another division would give other shares.", "zero_of_the_shifts": "The blank only adds HfO₂ to HfO₂, which should shift nothing, yet its vacuum step lies 0.26 ± 0.05 V from that of the stack with no layer, for an unknown cause. So the zero of these shifts is unsure by about that much, and those from the blank were mostly more negative than the measured ones. This layer's mean shift is negative from the blank and positive from the stack with no layer, so the calculation doesn't show which way it moves a threshold.", "threshold_shift_of_all_cells_V": {"mean": -0.141, "standard_error": 0.065, "cells": 125, "mean_from_the_stack_with_no_layer": 0.126}, "r2SCAN": {"vacuum_step_hafnia_less_silica_eV": -1.679, "slab_gap_eV": 1.954, "highest_filled_state_shares": {"Si": 0.0, "O": 0.93, "Hf": 0.01, "V": 0.04, "Zr": 0.02}, "lowest_empty_state_shares": {"Si": 0.0, "O": 0.28, "Hf": 0.02, "V": 0.7, "Zr": 0.0}, "threshold_shift_V": -0.154, "largest_force_left_eV_per_angstrom": 0.07, "dopants": {"V": {"effective_coordination_number": 3.94, "oxygen_bond_angstrom": 1.724, "share_of_its_oxygens_on_Si": 0.12, "share_of_its_oxygens_on_Hf": 0.58}, "Zr": {"effective_coordination_number": 4.7, "oxygen_bond_angstrom": 2.033, "share_of_its_oxygens_on_Si": 0.4, "share_of_its_oxygens_on_Hf": 0.1}}, "Si_O_Si_bridges": 44, "oxygens_on_one_Si": 8, "O_O_bonds": 0}, "structure_from_the_learned_potentials": {"cell_angstrom": [10.5, 10.5, 30.0], "elements": "Si O O O O Si O Si O O O O O O O O Si O O O O Si Si O Si Si Si Si O O O O O O O O O Si O O O Si Si O O O Si O Si Si Si Si O O Si O O O O O O O Si Si O O Si Si O Si O O Hf O O O Hf O O Hf O Hf Hf Hf O O O Hf Hf Hf O O O O O O O O O O O Hf O Hf Hf O O O Hf Hf O Hf O Hf O O O O O Hf Hf O O O O O Hf O O O O Hf Hf O Hf O O O O O O O Hf Hf O O O V V O V O O O O O O O O O O O O Zr O V Zr O V V O", "tags": "111110011001101000000000011101110111111111001001100110110110101100000001212111111121211212121212122122221121111111212222212221112212211122221222111111111111111111111111111", "positions_angstrom": [[1.998, 8.821, 13.08], [5.905, 3.467, 11.177], [10.38, 0.12, 12.218], [1.142, 9.197, 14.414], [3.984, 0.114, 10.359], [8.188, 0.898, 6.889], [1.486, 5.811, 5.24], [3.648, 0.735, 11.812], [10.211, 5.836, 12.331], [5.612, 6.841, 7.236], [10.018, 4.666, 8.499], [8.091, 3.382, 9.569], [10.085, 4.089, 15.469], [2.063, 1.444, 7.86], [9.209, 9.181, 10.243], [3.98, 1.221, 5.911], [5.26, 0.381, 6.482], [0.76, 6.857, 7.555], [5.217, 0.581, 8.083], [10.128, 4.132, 5.993], [8.543, 2.496, 7.216], [6.962, 6.324, 8.035], [1.515, 7.2, 6.149], [6.756, 0.891, 6.077], [4.861, 9.972, 9.191], [0.696, 5.066, 11.291], [9.424, 2.681, 10.226], [9.164, 1.067, 12.706], [9.312, 0.175, 5.915], [2.645, 2.025, 11.727], [7.904, 5.042, 11.52], [2.124, 4.716, 11.943], [3.102, 7.544, 6.363], [0.998, 8.411, 11.843], [5.04, 1.297, 12.461], [3.095, 6.183, 16.778], [6.337, 9.443, 9.827], [0.3, 2.778, 14.779], [1.261, 10.242, 10.08], [10.293, 1.709, 9.242], [6.467, 5.446, 9.34], [5.466, 2.872, 12.65], [1.259, 4.335, 5.953], [4.125, 8.691, 8.498], [1.192, 5.831, 9.926], [7.865, 5.227, 7.17], [2.407, 1.551, 6.23], [8.134, 7.495, 12.311], [8.593, 5.972, 12.627], [0.943, 5.465, 8.376], [9.067, 4.085, 7.248], [7.859, 9.166, 9.236], [6.511, 3.106, 13.86], [0.387, 9.993, 7.779], [0.122, 9.546, 11.03], [9.649, 2.024, 13.903], [1.448, 0.438, 5.534], [8.679, 1.876, 11.413], [4.115, 3.643, 13.146], [7.754, 7.709, 8.468], [10.483, 3.66, 10.936], [8.077, 10.421, 8.234], [7.038, 4.334, 10.391], [2.6, 3.371, 12.675], [0.643, 8.482, 5.596], [5.111, 9.277, 6.158], [0.287, 9.986, 6.156], [4.492, 8.036, 7.041], [2.027, 2.975, 5.496], [0.948, 0.635, 8.78], [1.867, 4.512, 7.456], [1.563, 3.159, 13.876], [8.412, 9.706, 23.222], [3.642, 4.807, 18.867], [4.531, 9.699, 24.708], [6.382, 4.097, 19.524], [10.215, 1.171, 20.701], [0.866, 1.785, 15.902], [5.521, 8.54, 13.649], [1.635, 6.628, 18.265], [5.825, 9.452, 20.662], [4.506, 7.851, 20.64], [0.577, 0.945, 24.319], [1.972, 9.659, 19.532], [7.296, 0.957, 22.938], [8.699, 6.201, 21.092], [8.233, 7.963, 19.193], [5.828, 0.952, 24.332], [7.42, 6.028, 18.973], [3.169, 6.19, 23.227], [3.325, 9.706, 21.125], [1.722, 9.692, 24.746], [5.886, 6.165, 17.582], [4.531, 6.194, 24.709], [3.475, 6.163, 21.175], [1.723, 6.19, 24.746], [9.588, 2.716, 17.751], [6.976, 6.206, 24.76], [1.726, 2.691, 24.745], [0.598, 9.729, 20.98], [4.581, 4.45, 22.744], [0.579, 7.943, 24.323], [4.577, 0.947, 22.747], [0.578, 4.443, 24.322], [10.495, 0.99, 17.437], [7.579, 3.908, 16.913], [4.534, 2.702, 24.701], [8.807, 6.065, 17.177], [7.756, 2.694, 18.822], [9.862, 7.923, 20.566], [0.744, 2.871, 20.812], [4.726, 0.823, 20.592], [0.672, 6.183, 20.193], [10.14, 4.492, 20.681], [9.824, 0.957, 22.735], [3.966, 2.678, 20.954], [9.828, 7.951, 22.739], [4.581, 7.942, 22.75], [9.781, 9.706, 24.693], [5.828, 4.452, 24.334], [8.414, 6.206, 23.227], [2.168, 9.905, 17.137], [7.299, 7.954, 22.942], [6.977, 2.704, 24.754], [6.974, 9.704, 24.751], [8.591, 9.646, 21.145], [4.704, 4.562, 20.568], [5.89, 6.477, 20.293], [2.05, 0.942, 22.931], [9.782, 6.2, 24.7], [8.962, 0.71, 19.063], [8.412, 2.707, 23.223], [3.167, 9.693, 23.229], [3.224, 7.978, 19.008], [7.43, 9.849, 19.522], [7.136, 9.732, 15.487], [9.826, 4.454, 22.738], [2.055, 7.941, 22.938], [7.299, 4.459, 22.943], [2.051, 4.442, 22.932], [8.664, 2.663, 20.941], [9.784, 2.702, 24.695], [5.83, 7.95, 24.336], [3.167, 2.694, 23.224], [7.241, 1.39, 17.161], [4.228, 8.48, 16.08], [0.647, 4.901, 17.832], [4.398, 5.271, 17.351], [6.323, 0.144, 16.582], [4.836, 4.031, 16.315], [4.446, 7.616, 14.551], [4.567, 0.562, 16.259], [7.957, 0.083, 13.083], [9.854, 9.783, 16.608], [7.996, 5.549, 14.081], [8.855, 4.543, 19.102], [2.976, 7.579, 13.558], [5.245, 6.176, 14.757], [3.836, 0.155, 18.853], [1.113, 0.925, 19.069], [0.757, 7.35, 16.506], [9.176, 8.028, 14.743], [2.962, 10.069, 12.705], [6.684, 4.531, 15.248], [6.048, 9.563, 17.881], [0.012, 8.56, 15.61], [7.571, 8.793, 13.668], [6.452, 1.278, 19.737], [9.607, 4.58, 17.12], [3.807, 9.829, 17.211], [0.596, 8.301, 18.903]]}, "structure_after_r2SCAN": {"cell_angstrom": [10.5, 10.5, 30.0], "elements": "Si O O O O Si O Si O O O O O O O O Si O O O O Si Si O Si Si Si Si O O O O O O O O O Si O O O Si Si O O O Si O Si Si Si Si O O Si O O O O O O O Si Si O O Si Si O Si O O Hf O O O Hf O O Hf O Hf Hf Hf O O O Hf Hf Hf O O O O O O O O O O O Hf O Hf Hf O O O Hf Hf O Hf O Hf O O O O O Hf Hf O O O O O Hf O O O O Hf Hf O Hf O O O O O O O Hf Hf O O O V V O V O O O O O O O O O O O O Zr O V Zr O V V O", "tags": "111110011001101000000000011101110111111111001001100110110110101100000001212111111121211212121212122122221121111111212222212221112212211122221222111111111111111111111111111", "positions_angstrom": [[2.05, 8.741, 13.034], [5.926, 3.449, 11.173], [10.366, 0.011, 12.247], [1.204, 9.086, 14.386], [3.975, 0.111, 10.348], [8.188, 0.898, 6.889], [1.486, 5.811, 5.24], [3.667, 0.696, 11.817], [10.261, 5.791, 12.335], [5.612, 6.841, 7.236], [10.018, 4.666, 8.499], [8.105, 3.363, 9.57], [10.125, 3.97, 15.471], [2.063, 1.444, 7.86], [9.21, 9.155, 10.233], [3.98, 1.221, 5.911], [5.26, 0.381, 6.482], [0.76, 6.857, 7.555], [5.217, 0.581, 8.083], [10.128, 4.132, 5.993], [8.543, 2.496, 7.216], [6.962, 6.324, 8.035], [1.515, 7.2, 6.149], [6.756, 0.891, 6.077], [4.861, 9.972, 9.191], [0.734, 5.024, 11.282], [9.439, 2.66, 10.216], [9.172, 1.006, 12.687], [9.312, 0.175, 5.915], [2.65, 1.972, 11.762], [7.939, 5.002, 11.52], [2.161, 4.659, 11.922], [3.102, 7.544, 6.363], [1.043, 8.36, 11.794], [5.062, 1.26, 12.449], [3.143, 6.046, 16.73], [6.336, 9.444, 9.825], [0.347, 2.676, 14.758], [1.248, 10.251, 10.088], [10.295, 1.714, 9.208], [6.493, 5.445, 9.35], [5.497, 2.832, 12.635], [1.259, 4.335, 5.953], [4.125, 8.691, 8.498], [1.212, 5.808, 9.926], [7.865, 5.227, 7.17], [2.407, 1.551, 6.23], [8.19, 7.447, 12.289], [8.646, 5.924, 12.619], [0.943, 5.465, 8.376], [9.067, 4.085, 7.248], [7.857, 9.164, 9.23], [6.559, 3.052, 13.832], [0.387, 9.993, 7.779], [0.131, 9.495, 11.016], [9.688, 1.97, 13.865], [1.448, 0.438, 5.534], [8.718, 1.813, 11.384], [4.151, 3.598, 13.144], [7.754, 7.709, 8.468], [10.505, 3.627, 10.93], [8.077, 10.421, 8.234], [7.057, 4.319, 10.388], [2.632, 3.331, 12.683], [0.643, 8.482, 5.596], [5.111, 9.277, 6.158], [0.287, 9.986, 6.156], [4.492, 8.036, 7.041], [2.027, 2.975, 5.496], [0.948, 0.635, 8.78], [1.867, 4.512, 7.456], [1.604, 3.147, 13.896], [8.508, 9.53, 23.187], [3.737, 4.658, 18.814], [4.627, 9.523, 24.674], [6.458, 3.94, 19.499], [10.286, 0.997, 20.665], [0.901, 1.64, 15.848], [5.576, 8.455, 13.64], [1.691, 6.474, 18.204], [5.898, 9.285, 20.62], [4.573, 7.683, 20.604], [0.673, 0.769, 24.284], [2.035, 9.489, 19.511], [7.392, 0.781, 22.904], [8.792, 6.026, 21.065], [8.296, 7.793, 19.179], [5.924, 0.776, 24.298], [7.479, 5.866, 18.925], [3.265, 6.014, 23.193], [3.402, 9.532, 21.09], [1.818, 9.516, 24.712], [5.949, 6.034, 17.53], [4.627, 6.018, 24.675], [3.554, 5.996, 21.134], [1.819, 6.014, 24.712], [9.656, 2.572, 17.725], [7.072, 6.03, 24.726], [1.822, 2.515, 24.711], [0.678, 9.551, 20.961], [4.677, 4.274, 22.71], [0.675, 7.767, 24.289], [4.673, 0.771, 22.712], [0.674, 4.267, 24.288], [10.576, 0.85, 17.413], [7.647, 3.794, 16.902], [4.63, 2.526, 24.667], [8.871, 5.937, 17.154], [7.831, 2.536, 18.802], [9.935, 7.752, 20.531], [0.815, 2.698, 20.781], [4.805, 0.653, 20.554], [0.756, 6.021, 20.161], [10.228, 4.331, 20.642], [9.92, 0.781, 22.7], [4.047, 2.511, 20.917], [9.924, 7.775, 22.705], [4.677, 7.766, 22.715], [9.877, 9.53, 24.658], [5.924, 4.276, 24.3], [8.51, 6.03, 23.193], [2.215, 9.781, 17.089], [7.395, 7.778, 22.907], [7.073, 2.528, 24.72], [7.07, 9.528, 24.717], [8.675, 9.5, 21.102], [4.773, 4.395, 20.525], [5.955, 6.322, 20.242], [2.146, 0.766, 22.896], [9.878, 6.025, 24.666], [9.04, 0.544, 19.016], [8.508, 2.531, 23.189], [3.263, 9.517, 23.195], [3.296, 7.833, 18.953], [7.503, 9.682, 19.491], [7.25, 9.595, 15.493], [9.922, 4.278, 22.704], [2.151, 7.765, 22.903], [7.395, 4.283, 22.909], [2.147, 4.266, 22.898], [8.751, 2.499, 20.895], [9.88, 2.526, 24.66], [5.926, 7.774, 24.302], [3.263, 2.518, 23.19], [7.282, 1.27, 17.133], [4.274, 8.334, 16.048], [0.721, 4.741, 17.821], [4.46, 5.142, 17.292], [6.382, 0.013, 16.547], [4.906, 3.911, 16.252], [4.491, 7.507, 14.506], [4.624, 0.414, 16.219], [7.936, 0.065, 13.091], [9.927, 9.652, 16.58], [8.066, 5.494, 14.075], [8.925, 4.398, 19.068], [3.031, 7.493, 13.494], [5.286, 6.063, 14.73], [3.892, 0.014, 18.819], [1.182, 0.755, 19.046], [0.804, 7.203, 16.46], [9.24, 7.931, 14.693], [3.006, 10.004, 12.693], [6.768, 4.452, 15.233], [6.125, 9.434, 17.848], [0.075, 8.433, 15.57], [7.62, 8.744, 13.638], [6.531, 1.116, 19.721], [9.663, 4.445, 17.116], [3.853, 9.693, 17.177], [0.656, 8.137, 18.873]]}, "run_times": ["melt and quench of 2 cells with the learned potential PET-MAD, 64 runs (171 atoms): 2,370 to 6,006 s each on 4 vCPUs (AMD EPYC, Intel Xeon).", "r²SCAN relaxation, 128 runs (171 atoms): 114 to 1,258 s each on 16 vCPUs (AMD EPYC, Intel Xeon).", "HSE06 single point, 3 runs (171 atoms): 1,173 to 1,382 s each on 16 vCPUs (Intel Xeon)."]}